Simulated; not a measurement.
{"material": "amorphous Si₀.₈Ga₀.₂O₁.₉ on InAs", "family": "amorphous insulators on silicon, germanium and other cubic channels", "design": {"channel": "InAs", "host": "Si", "guest": "Ga", "share": 0.2, "nitrogen": 0}, "what": "one cell of amorphous Si₀.₈Ga₀.₂O₁.₉", "formula": "Ga8O76Si32", "method": "Quenched from the melt with the learned potential PET-MAD, which also gave the vibrations, and relaxed with its cell in r²SCAN (our DFT code). The gap with vibrations is from one snapshot, so its difference from the gap at rest is noisy. A gap is at Γ. It passes over one filled level for every 20 anions, and up to as many empty ones that are spread over fewer than ten atoms. The optical permittivity is from r²SCAN in VASP.", "check_against_measurements": {"summary": "This method failed its check, against internal photoemission from one group on 12 channels and photoemission from seven groups on silicon. Between channels, a change in the insulator's conduction edge over the channel's valence edge was 0.68 eV off (root mean square), where 0.5 was allowed and predicting no change gives 0.70. A change of insulator was 0.69 eV off for electrons, against 0.64, and 0.87 for holes, against 0.92. Without silica, both were about twice as far off as predicting no change. Against internal photoemission, the conduction edges of insulators other than silica lay 0.5 eV too low on silicon, on average, and 0.5 eV too high on germanium. Barriers for holes were 0.7 eV too high on average, and Al₂O₃'s and HfO₂'s on silicon 0.9 to 2.3 eV too high. Nine of the alloy channels weren't compared, SiGe among them. The channel's gap, which the barrier for electrons subtracts, is unchecked, as are the density, the permittivity and the bonds.", "properties": {}}, "caveats": ["By our own rule, a cell is partly crystallised if its cations' strongest Bragg peak is over half a perfect crystal's. Glassy ones have 0.15 to 0.4 of it, and some lie between.", "The hybrid's gaps of these glasses can miss those of real films by about 2 eV either way. Silica's is 9.9 eV against a measured 8.9 (Afanas'ev and Stesmans, 2000)."], "quench_ps": 13.8, "partly_crystallised": false, "density_g_cm3": 2.563, "optical_permittivity_zz": 2.246, "gap_ev": {"r2scan": 5.195, "hse06": 6.424, "dielectric_dependent_pbe0": 9.303, "dielectric_dependent_pbe0_with_vibrations": 9.135}, "cations": {"Ga": {"anions_around": 3.875, "median_bond_angstrom": 1.826}, "Si": {"anions_around": 4.0, "median_bond_angstrom": 1.619}}, "largest_force_left_ev_angstrom": 0.038, "structure_from_learned_potential": {"lattice_angstrom": [[11.996, 0.0, 0.0], [0.0, 11.996, 0.0], [0.0, 0.0, 11.996]], "sites_fractional": [["O", 0.8029, 0.3033, 0.9939], ["O", 0.3768, 0.1297, 0.6555], ["O", 0.7407, 0.1045, 0.1551], ["O", 0.9627, 0.7497, 0.296], ["O", 0.5593, 0.1269, 0.2538], ["O", 0.6206, 0.9581, 0.4061], ["O", 0.095, 0.8284, 0.4591], ["Si", 0.9678, 0.4207, 0.4381], ["O", 0.3952, 0.57, 0.3183], ["O", 0.5161, 0.7595, 0.3862], ["O", 0.4662, 0.5838, 0.9422], ["O", 0.5599, 0.7129, 0.7757], ["O", 0.3877, 0.3823, 0.0044], ["O", 0.6876, 0.013, 0.976], ["Si", 0.1612, 0.4755, 0.8721], ["O", 0.2282, 0.3589, 0.8677], ["Si", 0.5343, 0.6975, 0.908], ["Si", 0.5497, 0.8248, 0.6966], ["O", 0.0349, 0.3348, 0.3581], ["O", 0.0615, 0.0692, 0.836], ["O", 0.2231, 0.972, 0.2706], ["Si", 0.2847, 0.3604, 0.5215], ["Si", 0.3057, 0.9538, 0.372], ["Si", 0.8859, 0.83, 0.0206], ["Si", 0.6164, 0.8259, 0.4404], ["O", 0.5053, 0.4994, 0.1466], ["Si", 0.702, 0.9762, 0.1057], ["O", 0.9262, 0.2209, 0.1992], ["O", 0.6244, 0.9266, 0.7476], ["Ga", 0.0543, 0.9877, 0.9584], ["Si", 0.0765, 0.3728, 0.6724], ["Si", 0.5107, 0.4898, 0.2817], ["O", 0.0001, 0.5468, 0.4019], ["O", 0.2512, 0.9558, 0.9126], ["O", 0.0177, 0.8564, 0.0197], ["O", 0.1326, 0.1707, 0.2516], ["Ga", 0.8587, 0.1874, 0.0722], ["O", 0.231, 0.5781, 0.8136], ["O", 0.8118, 0.8976, 0.1146], ["O", 0.4238, 0.263, 0.821], ["Si", 0.8639, 0.0592, 0.5419], ["O", 0.0647, 0.2452, 0.7025], ["Ga", 0.5226, 0.2961, 0.4696], ["O", 0.2076, 0.423, 0.6265], ["O", 0.8374, 0.3942, 0.433], ["Ga", 0.4055, 0.735, 0.2979], ["O", 0.2294, 0.6847, 0.5702], ["O", 0.0112, 0.9794, 0.2446], ["O", 0.7224, 0.753, 0.3926], ["Si", 0.4586, 0.145, 0.7618], ["Si", 0.0424, 0.2709, 0.2395], ["Si", 0.6683, 0.1992, 0.2288], ["Ga", 0.9834, 0.884, 0.3633], ["O", 0.8247, 0.5825, 0.2927], ["O", 0.1526, 0.0434, 0.075], ["O", 0.1987, 0.6444, 0.3594], ["O", 0.7292, 0.2244, 0.3426], ["Si", 0.7378, 0.6424, 0.065], ["O", 0.2824, 0.0247, 0.4799], ["O", 0.2878, 0.1812, 0.9772], ["Si", 0.0587, 0.1077, 0.7098], ["Si", 0.7685, 0.2805, 0.4586], ["O", 0.6628, 0.3121, 0.1557], ["O", 0.4978, 0.145, 0.4575], ["O", 0.4972, 0.3694, 0.3336], ["O", 0.1713, 0.0665, 0.6505], ["Si", 0.7096, 0.6499, 0.3043], ["Ga", 0.3831, 0.9126, 0.8424], ["O", 0.4434, 0.0506, 0.8544], ["O", 0.4177, 0.8567, 0.7063], ["O", 0.6834, 0.6921, 0.1783], ["O", 0.8574, 0.6992, 0.0353], ["O", 0.5999, 0.8068, 0.5736], ["Si", 0.489, 0.4704, 0.015], ["O", 0.2362, 0.2353, 0.5204], ["Ga", 0.4582, 0.8807, 0.0963], ["O", 0.0032, 0.4092, 0.5685], ["Si", 0.1944, 0.7436, 0.4528], ["O", 0.1243, 0.5113, 0.9958], ["O", 0.2485, 0.4323, 0.4123], ["Si", 0.6779, 0.0446, 0.7075], ["O", 0.7795, 0.0753, 0.7927], ["O", 0.8448, 0.882, 0.8986], ["O", 0.8938, 0.9714, 0.4475], ["O", 0.7563, 0.5081, 0.0733], ["O", 0.226, 0.5028, 0.1975], ["Si", 0.9545, 0.6184, 0.2934], ["O", 0.3803, 0.0095, 0.0848], ["O", 0.6006, 0.4081, 0.9699], ["Si", 0.2816, 0.0496, 0.0078], ["O", 0.3028, 0.8174, 0.4025], ["Si", 0.1232, 0.0409, 0.2146], ["O", 0.5935, 0.9191, 0.1527], ["O", 0.8574, 0.1915, 0.5088], ["O", 0.585, 0.1425, 0.7135], ["O", 0.06, 0.4532, 0.7802], ["O", 0.9021, 0.0724, 0.9812], ["Si", 0.8027, 0.0103, 0.9053], ["Si", 0.531, 0.054, 0.366], ["Si", 0.1092, 0.4865, 0.1285], ["Si", 0.2708, 0.1152, 0.577], ["O", 0.6138, 0.558, 0.3331], ["Ga", 0.2261, 0.5787, 0.6677], ["O", 0.9557, 0.0573, 0.6419], ["O", 0.4124, 0.368, 0.5512], ["O", 0.4277, 0.9755, 0.3261], ["O", 0.0821, 0.356, 0.1416], ["O", 0.0166, 0.5659, 0.1833], ["O", 0.7392, 0.0314, 0.5895], ["Si", 0.3351, 0.2926, 0.9183], ["Si", 0.2617, 0.5314, 0.3227], ["O", 0.3836, 0.7664, 0.1585], ["O", 0.6601, 0.3125, 0.5286], ["Si", 0.7093, 0.383, 0.047], ["O", 0.4658, 0.8139, 0.9451], ["O", 0.653, 0.6849, 0.9692]]}, "structure_after_r2scan": {"lattice_angstrom": [[12.487, 0.199, 0.142], [0.199, 11.49, 0.047], [0.142, 0.047, 12.074]], "sites_fractional": [["O", 0.791, 0.2838, 0.9893], ["O", 0.3717, 0.1151, 0.6649], ["O", 0.7481, 0.096, 0.1703], ["O", 0.9336, 0.7652, 0.3064], ["O", 0.5719, 0.1275, 0.2707], ["O", 0.6107, 0.9481, 0.4159], ["O", 0.0982, 0.8359, 0.4454], ["Si", 0.9577, 0.4291, 0.4444], ["O", 0.3927, 0.5635, 0.3137], ["O", 0.5009, 0.7491, 0.4192], ["O", 0.4731, 0.5776, 0.9421], ["O", 0.5673, 0.7001, 0.7761], ["O", 0.3858, 0.3767, 0.0017], ["O", 0.6947, 0.025, 0.9835], ["Si", 0.1614, 0.4899, 0.871], ["O", 0.2296, 0.3687, 0.8669], ["Si", 0.5416, 0.6906, 0.9074], ["Si", 0.5623, 0.8169, 0.6983], ["O", 0.0172, 0.3379, 0.3588], ["O", 0.0668, 0.0651, 0.8388], ["O", 0.2297, 0.9914, 0.2724], ["Si", 0.2837, 0.3603, 0.519], ["Si", 0.3092, 0.9585, 0.3687], ["Si", 0.8831, 0.8219, 0.0122], ["Si", 0.6097, 0.8099, 0.4482], ["O", 0.4995, 0.487, 0.1439], ["Si", 0.7045, 0.9738, 0.1086], ["O", 0.9227, 0.2258, 0.1972], ["O", 0.6333, 0.92, 0.7491], ["Ga", 0.0461, 0.9886, 0.9642], ["Si", 0.0783, 0.383, 0.6709], ["Si", 0.5079, 0.4814, 0.2766], ["O", 0.9868, 0.5588, 0.4036], ["O", 0.2652, 0.9471, 0.9052], ["O", 0.0093, 0.8471, 0.0125], ["O", 0.126, 0.1829, 0.2385], ["Ga", 0.856, 0.1807, 0.0795], ["O", 0.2293, 0.5939, 0.8105], ["O", 0.8102, 0.888, 0.1097], ["O", 0.4181, 0.2668, 0.8126], ["Si", 0.8683, 0.0692, 0.5538], ["O", 0.0715, 0.2508, 0.7071], ["Ga", 0.5181, 0.2989, 0.4768], ["O", 0.2029, 0.4312, 0.6183], ["O", 0.8305, 0.4111, 0.4491], ["Ga", 0.4193, 0.7337, 0.3055], ["O", 0.2297, 0.6967, 0.5657], ["O", 0.0231, 0.9798, 0.2376], ["O", 0.7068, 0.7396, 0.383], ["Si", 0.459, 0.1421, 0.7589], ["Si", 0.0303, 0.2816, 0.2363], ["Si", 0.6774, 0.1974, 0.2441], ["Ga", 0.9851, 0.8958, 0.3629], ["O", 0.8259, 0.5765, 0.2779], ["O", 0.1547, 0.0351, 0.0694], ["O", 0.1956, 0.6371, 0.3611], ["O", 0.7397, 0.2299, 0.3516], ["Si", 0.7384, 0.6358, 0.0552], ["O", 0.2893, 0.0138, 0.4867], ["O", 0.2832, 0.1783, 0.968], ["Si", 0.062, 0.1076, 0.7133], ["Si", 0.7626, 0.2937, 0.4684], ["O", 0.6671, 0.3094, 0.1637], ["O", 0.4914, 0.143, 0.4681], ["O", 0.4987, 0.3593, 0.3353], ["O", 0.1698, 0.0589, 0.6515], ["Si", 0.7083, 0.6386, 0.2909], ["Ga", 0.3958, 0.9093, 0.8398], ["O", 0.456, 0.049, 0.8575], ["O", 0.4358, 0.8562, 0.7033], ["O", 0.686, 0.6895, 0.168], ["O", 0.8555, 0.6859, 0.0228], ["O", 0.618, 0.79, 0.58], ["Si", 0.487, 0.4581, 0.0141], ["O", 0.2405, 0.2309, 0.5274], ["Ga", 0.4673, 0.8825, 0.0939], ["O", 0.0036, 0.4159, 0.5696], ["Si", 0.1956, 0.7467, 0.4446], ["O", 0.1242, 0.5276, 0.9948], ["O", 0.2516, 0.4187, 0.4009], ["Si", 0.6792, 0.0443, 0.7081], ["O", 0.7697, 0.0839, 0.795], ["O", 0.8406, 0.8804, 0.8942], ["O", 0.9063, 0.9936, 0.4501], ["O", 0.75, 0.4963, 0.0638], ["O", 0.2233, 0.5031, 0.1917], ["Si", 0.9449, 0.6293, 0.2933], ["O", 0.3733, 0.0054, 0.0839], ["O", 0.5951, 0.3876, 0.9728], ["Si", 0.2805, 0.0417, 0.0019], ["O", 0.3003, 0.815, 0.3869], ["Si", 0.1286, 0.0462, 0.2093], ["O", 0.5952, 0.9228, 0.15], ["O", 0.8482, 0.2079, 0.5301], ["O", 0.5798, 0.1402, 0.7035], ["O", 0.0668, 0.469, 0.7778], ["O", 0.9018, 0.0706, 0.9778], ["Si", 0.8012, 0.0159, 0.9049], ["Si", 0.5278, 0.0512, 0.3751], ["Si", 0.1079, 0.5037, 0.128], ["Si", 0.2722, 0.1055, 0.5851], ["O", 0.6106, 0.5502, 0.3165], ["Ga", 0.225, 0.5888, 0.6657], ["O", 0.9579, 0.065, 0.6512], ["O", 0.4043, 0.3749, 0.5516], ["O", 0.4288, 0.9793, 0.3253], ["O", 0.0645, 0.3743, 0.1414], ["O", 0.0241, 0.5939, 0.1873], ["O", 0.7498, 0.0272, 0.5958], ["Si", 0.3322, 0.2936, 0.9125], ["Si", 0.2634, 0.5262, 0.315], ["O", 0.4127, 0.7592, 0.1645], ["O", 0.65, 0.3241, 0.5282], ["Si", 0.7021, 0.3693, 0.0447], ["O", 0.4758, 0.8126, 0.9451], ["O", 0.6568, 0.6811, 0.9626]]}, "run_times": ["r²SCAN and HSE06 on the channel's crystal in our DFT code (8 atoms): 52 s on 16 vCPUs (AMD EPYC).", "melt, quench and vibrations of the glass with PET-MAD, 6 runs (116 atoms): 928 to 2,333 s each on 4 vCPUs (AMD EPYC, Intel Xeon).", "r²SCAN relaxation of the glass in our DFT code, 6 runs (116 atoms): 116 to 770 s each on 16 vCPUs (AMD EPYC, Intel Xeon).", "levels of the glass in our DFT code, once with HSE06 and twice with dielectric-dependent PBE0, 6 runs (116 atoms): 387 to 1,150 s each on 16 vCPUs (AMD EPYC, Intel Xeon).", "melt and quench of the insulator on the channel with PET-MAD, 10 runs (274 atoms): 625 to 1,544 s each on 16 vCPUs (AMD EPYC, Intel Xeon).", "r²SCAN relaxation of the stack in our DFT code, 10 runs (274 atoms): 348 to 526 s each on 16 vCPUs (AMD EPYC, Intel Xeon)."]}